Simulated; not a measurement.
{"formula": "BaZn2Sb2", "space_group": "Pnma", "property": "surface energy and work function", "of": {"face": "(0 0 1)", "termination": "Sb, with Zn at 0.13 Å beneath it as cut"}, "method": {"name": "r²SCAN+rVV10 on a slab", "program": "dft", "known_error": "In our r²SCAN tests, work functions were 0.2 eV too low on average and up to 0.7 (37 faces of 16 crystals), and five elements' mean surface energies within 21% of measurement; compounds' are untested."}, "notes": ["The surface stress is rough: in our test on one face of a metal, it went from 0.8 to 1.9 N/m with the mesh and the thickness.", "The cut breaks 12.7 Ba–Zn (3.83 to 4.00 Å), 8.5 Ba–Sb (3.50 Å) and 8.5 Zn–Sb (2.75 to 2.79 Å) bonds per nm², besides 4.2 Zn–Zn (3.25 Å) contacts, for the two new faces together.", "The slab is bare and stoichiometric. A learned potential (PET-OMat) chose its cut and starting positions, from which r²SCAN+rVV10 relaxed it. A reconstruction may have been missed, and no other thickness was tried.", "The values leave out spin–orbit coupling."], "caution": "Some of these results are doubtful; see the notes after them.", "structure": {"cell": {"a": 10.523, "b": 4.495, "c": 11.578}, "sites": [["Ba", "4c", 0.2452, 0.25, 0.1775], ["Zn", "4c", 0.0516, 0.25, 0.8801], ["Zn", "4c", 0.0975, 0.25, 0.4513], ["Sb", "4c", 0.3501, 0.25, 0.4628], ["Sb", "4c", 0.476, 0.25, 0.8385]], "relaxed_in": "r²SCAN+rVV10", "starting_structure": "a calculated one from the Materials Project", "slab": {"atoms": 20, "thickness_A": 11.6, "surface_cell": {"a": 4.5, "b": 10.52, "gamma": 90.0}}}, "values": {"surface_energy_J_per_m2": 0.66, "work_function_eV": null, "tensile_surface_stress_averaged_over_directions_N_per_m": 0.9, "outer_atoms_move_out_from_slab_middle_A": {"Sb": 0.12}}, "ground_state": {"method": "r²SCAN+rVV10", "program": "dft", "energy_above_hull_meV_per_atom": 0, "magnetic_order": "none"}, "notes_on_the_results": {"notes": ["The crystal has next to no gap, but the slab has one of 0.33 eV, and its Fermi level is taken at the middle of that. So its levels are unreliable, and aren't given as values.", "Another cut of this face gives 0.71 J/m².", "The remaining notes are on the crystal's structure and ground state.", "Learned potentials relaxed some other structures of this formula and put them higher, and DFT didn't calculate them, so one may still be lower.", "In r²SCAN+rVV10, a gap as narrow as this crystal's is often half the real one, or less."]}, "run_times": {"this_property": ["The learned potential PET-OMat, first guess at the structure, which DFT may not use (20 atoms): 13 s on 4 vCPUs (Intel Xeon).", "The learned potential PET-OMat, screening and relaxations of candidate slabs, 3 runs (at most 112 atoms): from 48 s (1 face) to 6.2 min (12 faces) on 16 vCPUs (AMD EPYC), summing to 8.1 min.", "r²SCAN+rVV10 relaxation in a fixed cell, 4 runs (cell with vacuum): from 32 s (20 atoms, 36 k-points, 6 steps) to 71 s (20 atoms, 36 k-points, 8 steps) on 16 vCPUs (AMD EPYC), summing to 3.2 min.", "r²SCAN+rVV10 single point, 7 runs: from 29 s (20 atoms, 455 k-points) to 69 s (40 atoms, 52 k-points, cell with vacuum) on 16 vCPUs (AMD EPYC), summing to 4.8 min.", "r²SCAN+rVV10 single point with band energies, 4 runs (bands at 21 k-points, cell with vacuum): from 40 s (20 atoms, 78 k-points) to 1.7 min (40 atoms, 52 k-points) on 16 vCPUs (AMD EPYC), summing to 4.3 min.", "Together these used 5.5 vCPU-hours.", "These runs were for 4 cuts of its faces together."]}}